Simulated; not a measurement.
{"formula": "NaH2PO4·H2O", "space_group": "Pna2_1", "property": "band gap under pressure", "method": {"name": "r²SCAN, from cells of slightly less and more volume with the shape and atoms relaxed, at 0 K", "program": "dft", "known_error": "In our tests of r²SCAN on nine mostly stiff crystals without moments, the gap's dE/d ln V was on average 1.0 eV from the measured one and its dE/dP 7 meV per GPa, though a soft crystal's error per GPa can be many times that."}, "notes": ["The remaining notes are on the crystal's structure and ground state.", "The gap in r²SCAN is typically 20 to 30% too narrow, by our tests."], "caution": "The crystal's structure or ground state is in some doubt; see the notes after the results.", "structure": {"cell": {"a": 7.567, "b": 7.823, "c": 7.344}, "sites": [["Na", "4a", 0.0015, 0.0154, 0], ["H", "4a", 0.0521, 0.3913, 0.0197], ["H", "4a", 0.1929, 0.7323, 0.7712], ["H", "4a", 0.2128, 0.6607, 0.1347], ["H", "4a", 0.2226, 0.4086, 0.2571], ["P", "4a", 0.1251, 0.3765, 0.7354], ["O", "4a", 0.0425, 0.5462, 0.1546], ["O", "4a", 0.076, 0.2984, 0.9281], ["O", "4a", 0.1657, 0.2119, 0.6195], ["O", "4a", 0.163, 0.8534, 0.7687], ["O", "4a", 0.2202, 0.9953, 0.2471]], "relaxed_in": "r²SCAN", "starting_structure": "a calculated one from the Materials Project"}, "values": {"gap_slope_with_pressure_meV_per_GPa": 105, "gap_slope_with_log_volume_eV": -3.64, "least_direct_gap_slope_with_log_volume_eV": -3.74, "hydrostatic_bulk_modulus_GPa": 34.6}, "ground_state": {"method": "r²SCAN", "program": "dft", "energy_above_hull_meV_per_atom": 1, "band_gap_eV": 5.96, "magnetic_order": "none"}, "notes_on_the_results": {"notes": ["With 2% less and more volume (steps of 0.02 in ln V), and the shape and atoms relaxed, the pressure changes by +0.73 and −0.65 GPa, which is a bulk modulus of 34.6 GPa. Each 1% of volume changes a by 0.29%, b by 0.22% and c by 0.49%.", "The r²SCAN gap changes by +73 meV when squeezed and by −73 meV when stretched, so dE/d ln V is −3.64 eV and dE/dP is 105.3 meV per GPa.", "The least direct gap changes by +75 meV when squeezed and by −75 meV when stretched, so its dE/d ln V is −3.74 eV and its dE/dP is 108.1 meV per GPa.", "The remaining notes are on the crystal's structure and ground state.", "Learned potentials relaxed some other structures of this formula and put them higher, and DFT didn't calculate them, so one may still be lower."]}, "run_times": {"this_property": ["r²SCAN relaxation in a fixed cell, 8 runs (44 atoms, 96 k-points): from 18 s (4 steps) to 72 s (6 steps) on 16 vCPUs, summing to 6.0 min.", "r²SCAN single point with band energies, 3 runs (44 atoms): from 11 s (3×3×3 k-mesh, bands at 32 k-points) to 13 s (3×3×3 k-mesh, bands at 48 k-points) on 16 vCPUs (AMD EPYC), summing to 36 s.", "Together these used 1.8 vCPU-hours."]}}